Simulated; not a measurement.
{"film": "amorphous In–Ga–Zn oxide (In:Ga:Zn = 2:1:1)", "defect": "a proton", "series": "Protons in whole cells of amorphous In–Ga–Zn oxides, from film to film", "method": "Plane-wave PAW DFT in our DFT code, at the one k-point (¼, ¼, ¼) and at the film's own fixed lattice. r²SCAN found the structures, with the middle of a smooth cutoff at 330 eV in the searches and then at 540 eV. HSE06, DD-PBE0 and HISS are single points at those structures, at 510 eV. DD-PBE0 has 1/ε∞ = 0.267 of exact exchange, by the film's calculated ε∞, and HISS is a double range-separated hybrid. An even number of electrons was relaxed without spin, and then tested for a lower magnetic state in r²SCAN, but not in the hybrids. \"HSE06, relaxed\" has each structure converged again in HSE06. The search alone was at the k-point (½, ½, ½). A site is named by the metals about its O in the perfect film. The proton was relaxed from three starts on every O, and from more on the lower ones, with no anneal of the film. The hydride was relaxed in holes throughout the cell, and again about the lowest. A minimum or a hop wasn't kept if its atoms that move over 0.5 Å are 20 or more, and form a chain across the cell, and so join their own images. A glass can relax for good when it's disturbed. So at low or limiting minima the defect was undone and the film relaxed, and any gain of over 0.05 eV was added back there, and at each minimum that is nearer to that film than to the first. That test can miss a gain, so a low site may still owe some of its depth to one. It can also find a gain that a form hadn't taken, which puts that form too high. H⁻ was also searched at a few single sites of the same cell, at (¼, ¼, ¼) and with its hops. The lowest of those forms count too where, after tests for a chain and for a gain, they lie clearly under the others in r²SCAN or in a hybrid's single point. At −1, H was also searched throughout the cell as a hydroxyl beside two electrons that metals trap, mostly by drawing two metals together as the O between them made way. That search was at (¼, ¼, ¼), and passed over any form whose undoing left the glass itself lower. Each such form has its own correction for images. It had no hops, so how fast it arises is unknown. Hops between those minima were then tried in rounds, the likeliest to carry the flow first, by nudged elastic bands or from guessed saddles, and each saddle was converged and relaxed down both sides. It gets the lesser of their gains, and lies no lower than either. A converged elastic band also joins its own ends, at its top, and a low one that failed to was run longer, with twice the images. A band can step over a narrow saddle or a gain, or pass through a minimum or a hop that spans the cell, and so may join its ends too low. The search paired only minima whose O lie within 3.5 Å in the perfect film, and tried at most two hops between two O. But the film can shift two O together, so a last stage also allowed pairs whose O lie further apart, and any hop that was guessed to be low. It tried those that were likely to lower the way across, in up to six rounds. The long-range barrier is the top of the lowest way that was found from a site to its own periodic image, over the cell's lowest site, without the zero-point energy. The diffusivity D is that of one defect in equilibrium on the whole periodic network, as the mean of three axes. The search aims at the lowest way in any direction, so D is often that of one channel, which repeats from cell to cell. Rates are from harmonic transition-state theory with quantum modes and no thermal expansion, times Skodje and Truhlar's tunnelling factor for a parabolic barrier. A prefactor is one saddle's rate divided by exp(−barrier/kT), so it includes the zero-point energy, which the barrier leaves out. Every method's rate has r²SCAN's prefactor, in which any other mode within 15 cm⁻¹ of zero counts as 15. The modes are the whole cell's, at the search's settings. A site's share of the time includes its vibrations' free energy, and a rate from the lowest site counts only for that site's share. Only the sites and saddles that matter most were converged at 540 eV, and have their own hybrids and modes. The rest keep the search's energies, moved as those moved on average, though a hybrid can reorder them by a few tenths of an eV. A linear fit of ours, of the hybrids' energies to interatomic distances, then picked any further minima of charge +1 that a hybrid might put under the lowest, and up to three of those were converged too. One was passed over if it lay in another relaxed film, or if its own or a neighbour's undoing showed a gain in r²SCAN, or by that fit one of over half its depth in a hybrid. No value is the fit's. It also picked saddles to converge, where their assumed heights made a hybrid's way across seem too low or too high. A step's free energy is never taken as lower than that of either end. Where unconverged minima more than halved D in that way, the weightiest were converged too. A missed hop would make D too low, and a missed deeper site too high. A real film also has rarer and deeper sites than one cell, and other defects that trap, so fewer defects should move more slowly there. A formation energy has the Fermi level at the same method's conduction edge, with the atoms at rest, counts O from ½O₂ and H from ½H₂, and has Kumagai and Oba's correction for a charge's images, as the mean over the cell's converged structures at that charge. The level is the Fermi level at which the lowest forms that were found at the two charges tie, wherever they lie in the cell. It's counted from that edge, so one in the gap is negative. D at the edge is for the Fermi level at the conduction edge, if the proton freely becomes the cell's lowest hydride or, where that was searched, its lowest hydroxyl beside two trapped electrons, which are assumed not to move. It counts H's own three modes in each. A hydride can in fact hop, which may raise it by several decades where the (+1/−1) level is in the gap, while a lower form at −1 would lower it. In, Ga and Zn count as bonded to O within 2.65, 2.35 and 2.5 Å, and to H within 2.45, 2.2 and 2.25. A bond to O is broken or made if it passes that by 0.15 Å on both sides. Each quantity is over those cells that have it.", "film's_making": "The film is modelled by 8 cubic, periodic and stoichiometric cells of 171 atoms, with no surface and no hydrogen of their own. A learned potential cooled each from a melt, at 10 K/ps from 1,900 to 700 K, at no pressure. r²SCAN relaxed the cells to zero pressure, though a cube keeps a shear stress of about 1 GPa, and aged them: it put a vacancy (neutral, and +2) or a proton at each O, or a hydride beside each metal atom, relaxed, undid that and relaxed again, and kept any form that was over 0.04 eV lower with no O–O or metal–metal bond. A wider search can still find lower ones. A sputtered or ALD film isn't made so, and its structure may differ.", "known_errors": {"sites": "In six cells of different compositions, r²SCAN's search for the proton went on with more starts at every O and about 70% more hops, which lowered the lowest site in one, by 0.06 eV. An anneal by a learned potential, of 32 ps at up to 900 K, then led to a deeper site in two, by 0.12 and 0.18 eV (9 and 15% of the long-range barrier), or in all six, by up to 0.5, if changes that span the cell count. None of those cells was of lowered density. Some of a site's depth in a hybrid may be a gain of the film's that r²SCAN lacks. The remaining tests were of defects at single sites in such films. Forms in five compositions were relaxed again in cells eight times as large, in r²SCAN at the lower cutoff and with no new search. Some bare vacancies then gave their electrons to the band, and fell by 0.4 to 1.5 eV (30% of r²SCAN's gap or more), so the small cell can hold forms that a film wouldn't. They were all three neutral ones whose filled level lay within 0.3 eV of the conduction edge, three of 13 from there to 0.7, and seven of nine at +1 within 0.6, but none of 13 deeper forms. With electrons kept at the defect, 39 levels moved by 0.05 eV (root mean square; 4% of that gap), and 81 formation energies by 0.06, but 20 others, in which more than five atoms move over 0.5 Å, by 0.18 (15%). At the same structures, 16 r²SCAN levels differed in VASP by 0.04 eV, and 40 formation energies by 0.07 (root mean squares; 3 and 5% of the gap). From each method's conduction edge, 29 levels lay on average 0.57 eV higher in r²SCAN than in the RPA with G₀W₀'s edge, and 0.40 higher in HSE06 (19 and 14% of G₀W₀'s gap). DD-PBE0's and HISS's differed from the RPA's by 2 and 5% of it (root mean squares), though their gaps are 17% wider. Those tests were made before the hydroxyl was searched at −1. With about twice the starts its energy stayed within 0.05 eV at 17 of 24 sites, fell at six, by up to 0.3 eV (about 25% of r²SCAN's gap), and rose at one, by 0.4. A site then also starts from the whole cell's other minima, which lowered about one in eight, by a median of 0.3 eV and up to 1.2. Others may be missed by as much. In cells eight times as large, 20 forms with two electrons trapped beside one H were relaxed again too. Five of the nine whose filled level lay over r²SCAN's conduction edge or within 0.3 eV of it gave them to the band, but none of 11 deeper ones. With their electrons kept, their levels moved by 0.05 eV (root mean square; 3% of r²SCAN's gap). With the hydroxyl, 13 r²SCAN levels differed in VASP by 0.02 eV (2% of the gap), and 11 lay on average 0.57 eV over the RPA's, HSE06's 0.36 over, DD-PBE0's 0.04 under and HISS's 0.06 over (19, 12, 1 and 2% of G₀W₀'s gap). The correction for images puts its whole charge at the H, which by a model of two point charges lowers its level by about 0.02 eV.", "diffusion": "In six cells of different compositions, r²SCAN's search went on with more starts at every O and about 70% more hops, but within its limits on which minima it pairs. That moved the barrier by at most 0.04 eV (3%), and D at 300 °C by at most 0.4 of a decade. An anneal by a learned potential, of 32 ps at up to 900 K, then led to a deeper site in two, by 0.12 and 0.18 eV (9 and 15% of the barrier, and about a decade in D), or in all six, by up to 0.5, if changes that span the cell count. In 14 cells the lowest site and the two weightiest saddles were converged again in a cell eight times as large, in r²SCAN at the lower cutoff and with no new search. The heights of 27 saddles moved by 0.12 eV (root mean square; 9% of the mean barrier), and by up to 0.3, while 1 didn't converge. None of those cells was of lowered density. Some of a site's depth in a hybrid may be a gain of the film's that r²SCAN lacks. The remaining tests were of single hops in such films. At the full cutoff and with opposite finite differences, 12 hops' r²SCAN prefactors moved by 0.08 of a decade (root mean square; 20%), but the harmonic approximation itself wasn't tested. At the same structures, 31 r²SCAN barriers differed in VASP by 0.05 eV (root mean square; 6%). Against the RPA at the same structures, 36 barriers of defects with H were on average 12% lower in r²SCAN, and 7 to 8% in HSE06 and DD-PBE0, while HISS's scattered by 12%. For 24 of bare vacancies, the root mean square difference was 5% in HSE06 and DD-PBE0, 10% in r²SCAN and 14% in HISS."}, "lab_check": {"sites": "We found no measured thermodynamic level or formation energy of this defect in an amorphous film, so those and their trends with composition are unchecked. r²SCAN and HSE06 make H a shallow donor in crystalline ZnO, In₂O₃ and β-Ga₂O₃, as H or muonium is observed to be, while DD-PBE0 and HISS put its (+1/−1) level 0.3 eV under β-Ga₂O₃'s conduction edge. In dense amorphous InGaZnO₄ each method makes the lowest H⁺ stabler than the lowest H⁻ up to the conduction edge, in all eight cells, and in HSE06 no neutral atom was stable at any of 58 sites, as measured carriers and muons imply. A hydroxyl beside two trapped electrons, which was searched after that check, is stabler than the cell's lowest H⁺ at the edge in one of them in DD-PBE0 and HISS, and in none in r²SCAN or HSE06. With no bar set, H⁻'s filled level there (at the 50 or so sites where it stood out from the valence band) was on average 27% shallower in HSE06 than a measured state that grows with H but may be OH's, and 3 to 6% deeper in HISS and DD-PBE0. Five of hydrogen's harmonic wavenumbers in crystalline ZnO and In₂O₃ were 5.3% from measured ones in r²SCAN (root mean square, with the stretches' anharmonicity taken out), which just misses our bar of 5%. HSE06's gap of amorphous InGaZnO₄ is 21% under measured ones, and DD-PBE0's and HISS's are 8 to 9% over.", "diffusion": "For H⁺ in crystalline In₂O₃, HSE06's diffusivity at 450 °C was 6 times the measured one, within our bar of 30 times, but its activation energy was 44% (0.21 eV) too high, which misses our bar of 25%. In amorphous InGaZnO₄, HSE06's diffusivity (a geometric mean of eight cells) was off from four measured ones by a factor of 12 (from the logarithms' root mean square), within the bar of 30, being about 12 times too low at 100 °C and 19 times too high at 400. Its activation energy was 54% (0.44 eV) over the slope through those four, which misses the bar of 25%, and the other methods' were 46 to 68% over. The search was widened after the first comparison, in which HSE06 had a factor of 14 and 61%. The four are from one study, by way of a later paper's figure, of films rich in H whose ratio we took to be 1:1:1, and don't lie on one line: deuterium's slope up to 200 °C is 0.89 eV, and H's from 300 °C is 1.29. In crystalline ZnO, where we set no bar as measured slopes disagree, HSE06's diffusivity at 300 °C was about 85 times two measured ones, which traps may lower. Models of films' anneals and transistors' drift that were built on like calculations have missed their tests against measurements."}, "density_g/cm³": 6.1, "cells": 8, "the level (+1/−1) between a cell's lowest forms, with H⁻ alone at −1, from the conduction edge, in eV": {"cells": 8, "mean": {"r²SCAN": 1.15, "HSE06": 1.01, "DD-PBE0": 0.65, "HISS": 0.66, "HSE06, relaxed": 0.96}, "standard_deviation": {"r²SCAN": 0.11, "HSE06": 0.11, "DD-PBE0": 0.12, "HISS": 0.12, "HSE06, relaxed": 0.1}, "least": {"r²SCAN": 1.01, "HSE06": 0.89, "DD-PBE0": 0.53, "HISS": 0.49, "HSE06, relaxed": 0.86}, "most": {"r²SCAN": 1.28, "HSE06": 1.17, "DD-PBE0": 0.8, "HISS": 0.85, "HSE06, relaxed": 1.08}}, "the level (+1/−1) between a cell's lowest forms, with the lower of H⁻ and a hydroxyl beside two trapped electrons, from the conduction edge, in eV": {"cells": 8, "mean": {"r²SCAN": 0.86, "HSE06": 0.68, "DD-PBE0": 0.32, "HISS": 0.42, "HSE06, relaxed": 0.63}, "standard_deviation": {"r²SCAN": 0.18, "HSE06": 0.18, "DD-PBE0": 0.19, "HISS": 0.22, "HSE06, relaxed": 0.19}, "least": {"r²SCAN": 0.64, "HSE06": 0.44, "DD-PBE0": 0.07, "HISS": 0.08, "HSE06, relaxed": 0.4}, "most": {"r²SCAN": 1.13, "HSE06": 1.0, "DD-PBE0": 0.66, "HISS": 0.8, "HSE06, relaxed": 0.95}, "note": "In 3 of those cells it rests on a trap that is shallow in r²SCAN, and half or more of such forms ionised in a larger cell."}, "a cell's lowest formation energy at charge +1, with the Fermi level at the conduction edge, in eV": {"cells": 8, "mean": {"r²SCAN": -1.39, "HSE06": -1.25, "DD-PBE0": -0.89, "HISS": -0.95, "HSE06, relaxed": -1.2}, "standard_deviation": {"r²SCAN": 0.14, "HSE06": 0.15, "DD-PBE0": 0.15, "HISS": 0.17, "HSE06, relaxed": 0.15}, "least": {"r²SCAN": -1.58, "HSE06": -1.46, "DD-PBE0": -1.1, "HISS": -1.18, "HSE06, relaxed": -1.42}, "most": {"r²SCAN": -1.24, "HSE06": -1.09, "DD-PBE0": -0.74, "HISS": -0.74, "HSE06, relaxed": -1.05}}, "a cell's lowest formation energy at charge −1 as H⁻, with the Fermi level at the conduction edge, in eV": {"cells": 8, "mean": {"r²SCAN": 0.91, "HSE06": 0.78, "DD-PBE0": 0.4, "HISS": 0.37, "HSE06, relaxed": 0.72}, "standard_deviation": {"r²SCAN": 0.15, "HSE06": 0.15, "DD-PBE0": 0.16, "HISS": 0.18, "HSE06, relaxed": 0.15}, "least": {"r²SCAN": 0.65, "HSE06": 0.61, "DD-PBE0": 0.24, "HISS": 0.19, "HSE06, relaxed": 0.57}, "most": {"r²SCAN": 1.15, "HSE06": 1.09, "DD-PBE0": 0.74, "HISS": 0.74, "HSE06, relaxed": 1.05}}, "the long-range barrier at charge +1, in eV": {"cells": 8, "mean": {"r²SCAN": 1.28, "HSE06": 1.32, "DD-PBE0": 1.34, "HISS": 1.44, "HSE06, relaxed": 1.33}, "standard_deviation": {"r²SCAN": 0.17, "HSE06": 0.18, "DD-PBE0": 0.18, "HISS": 0.2, "HSE06, relaxed": 0.18}, "least": {"r²SCAN": 1.12, "HSE06": 1.14, "DD-PBE0": 1.15, "HISS": 1.15, "HSE06, relaxed": 1.16}, "most": {"r²SCAN": 1.52, "HSE06": 1.58, "DD-PBE0": 1.59, "HISS": 1.71, "HSE06, relaxed": 1.59}}, "D's activation energy from 100 to 400 °C, in eV": {"cells": 8, "mean": {"r²SCAN": 1.19, "HSE06": 1.23, "DD-PBE0": 1.24, "HISS": 1.34, "HSE06, relaxed": 1.23}, "standard_deviation": {"r²SCAN": 0.17, "HSE06": 0.19, "DD-PBE0": 0.19, "HISS": 0.23, "HSE06, relaxed": 0.19}, "least": {"r²SCAN": 1.02, "HSE06": 1.03, "DD-PBE0": 1.04, "HISS": 1.03, "HSE06, relaxed": 1.03}, "most": {"r²SCAN": 1.49, "HSE06": 1.56, "DD-PBE0": 1.57, "HISS": 1.64, "HSE06, relaxed": 1.56}}, "the formation energy at charge +1 at the top of the lowest way of hops across a cell, with the Fermi level at the conduction edge, in eV": {"cells": 8, "mean": {"r²SCAN": -0.12, "HSE06": 0.08, "DD-PBE0": 0.44, "HISS": 0.48, "HSE06, relaxed": 0.13}, "standard_deviation": {"r²SCAN": 0.07, "HSE06": 0.07, "DD-PBE0": 0.08, "HISS": 0.07, "HSE06, relaxed": 0.08}, "least": {"r²SCAN": -0.24, "HSE06": -0.05, "DD-PBE0": 0.32, "HISS": 0.33, "HSE06, relaxed": 0.01}, "most": {"r²SCAN": -0.06, "HSE06": 0.15, "DD-PBE0": 0.51, "HISS": 0.55, "HSE06, relaxed": 0.21}}, "log10 of D, in cm²/s, at 100 °C": {"cells": 8, "mean": {"r²SCAN": -17.8, "HSE06": -18.2, "DD-PBE0": -18.3, "HISS": -19.4, "HSE06, relaxed": -18.2}, "standard_deviation": {"r²SCAN": 2.2, "HSE06": 2.5, "DD-PBE0": 2.5, "HISS": 2.9, "HSE06, relaxed": 2.5}}, "log10 of D, in cm²/s, at 200 °C": {"cells": 8, "mean": {"r²SCAN": -14.4, "HSE06": -14.6, "DD-PBE0": -14.7, "HISS": -15.5, "HSE06, relaxed": -14.7}, "standard_deviation": {"r²SCAN": 1.8, "HSE06": 2.0, "DD-PBE0": 2.0, "HISS": 2.3, "HSE06, relaxed": 2.0}}, "log10 of D, in cm²/s, at 300 °C": {"cells": 8, "mean": {"r²SCAN": -12.2, "HSE06": -12.3, "DD-PBE0": -12.4, "HISS": -13.1, "HSE06, relaxed": -12.4}, "standard_deviation": {"r²SCAN": 1.5, "HSE06": 1.6, "DD-PBE0": 1.7, "HISS": 1.9, "HSE06, relaxed": 1.6}}, "log10 of D, in cm²/s, at 400 °C": {"cells": 8, "mean": {"r²SCAN": -10.7, "HSE06": -10.7, "DD-PBE0": -10.8, "HISS": -11.3, "HSE06, relaxed": -10.8}, "standard_deviation": {"r²SCAN": 1.3, "HSE06": 1.4, "DD-PBE0": 1.4, "HISS": 1.6, "HSE06, relaxed": 1.4}}, "log10 of D at the edge, in cm²/s, at 100 °C": {"cells": 8, "mean": {"r²SCAN": -17.8, "HSE06": -18.2, "DD-PBE0": -18.3, "HISS": -19.4, "HSE06, relaxed": -18.2}, "standard_deviation": {"r²SCAN": 2.2, "HSE06": 2.5, "DD-PBE0": 2.5, "HISS": 2.9, "HSE06, relaxed": 2.5}}, "log10 of D at the edge, in cm²/s, at 200 °C": {"cells": 8, "mean": {"r²SCAN": -14.4, "HSE06": -14.6, "DD-PBE0": -14.7, "HISS": -15.5, "HSE06, relaxed": -14.7}, "standard_deviation": {"r²SCAN": 1.8, "HSE06": 2.0, "DD-PBE0": 2.0, "HISS": 2.3, "HSE06, relaxed": 2.0}}, "log10 of D at the edge, in cm²/s, at 300 °C": {"cells": 8, "mean": {"r²SCAN": -12.2, "HSE06": -12.3, "DD-PBE0": -12.4, "HISS": -13.1, "HSE06, relaxed": -12.4}, "standard_deviation": {"r²SCAN": 1.5, "HSE06": 1.6, "DD-PBE0": 1.7, "HISS": 1.9, "HSE06, relaxed": 1.6}}, "log10 of D at the edge, in cm²/s, at 400 °C": {"cells": 8, "mean": {"r²SCAN": -10.7, "HSE06": -10.7, "DD-PBE0": -10.8, "HISS": -11.3, "HSE06, relaxed": -10.8}, "standard_deviation": {"r²SCAN": 1.3, "HSE06": 1.4, "DD-PBE0": 1.4, "HISS": 1.6, "HSE06, relaxed": 1.4}}, "r²SCAN's_energy_at_charge_+1,_over_its_cell's_mean,_by_the_metals_about_the_O_eV": {"In2Zn": "-0.29, with a standard deviation of 0.27 over 40 sites", "GaZn2": "-0.27, with a standard deviation of 0.27 over 11 sites", "In3": "-0.26, with a standard deviation of 0.28 over 53 sites", "InGaZn": "-0.19, with a standard deviation of 0.28 over 83 sites", "InZn3": "-0.08, with a standard deviation of 0.26 over 12 sites", "In2Ga": "-0.05, with a standard deviation of 0.27 over 101 sites", "InGaZn2": "-0.04, with a standard deviation of 0.33 over 35 sites", "In3Zn": "0.02, with a standard deviation of 0.38 over 69 sites", "In2Zn2": "0.02, with a standard deviation of 0.38 over 51 sites", "InGa2": "0.07, with a standard deviation of 0.36 over 48 sites", "Ga2Zn": "0.08, with a standard deviation of 0.33 over 11 sites", "In4": "0.10, with a standard deviation of 0.39 over 46 sites", "In3Ga": "0.18, with a standard deviation of 0.35 over 66 sites", "In2GaZn": "0.22, with a standard deviation of 0.37 over 91 sites", "InGa2Zn": "0.30, with a standard deviation of 0.39 over 20 sites", "In2Ga2": "0.32, with a standard deviation of 0.32 over 14 sites"}}